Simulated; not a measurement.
{"formula": "BaTiO3", "space_group": "C222_1", "property": "point defect", "of": {"defect": "C on O's site", "site": ["O", "8c", 0.0004, 0.1644, 0.9196]}, "method": {"name": "HSE06 supercell at one k-point, with the atoms held where r²SCAN left them after a search in PBEsol, and corrected for its size", "program": "VASP 6.6.1, with our DFT code for the band gap and the permittivities, and pydefect 0.10.1 for the correction"}, "notes": ["In such a compound of Ti, HSE06's gap may be too wide as well as too narrow, and the levels' depths err with it.", "The remaining notes are on the crystal's structure and ground state.", "The crystal lies 6 meV per atom above another structure of this formula, a measured one (COD 9016624) in space group R3m.", "A real form can lie above another if it is made at high pressure or temperature. DFT can also misrank two forms, as r²SCAN puts rutile above anatase, and hcp Co above bcc.", "The gap in r²SCAN is typically 20 to 30% too narrow, by our tests."], "caution": "Some of these results are doubtful; see the notes after them.", "structure": {"cell": {"a": 5.764, "b": 9.914, "c": 13.987}, "sites": [["Ba", "4b", 0, 0.0009, 0.25], ["Ba", "8c", 0.0146, 0.3343, 0.0966], ["Ti", "4a", 0.0271, 0, 0], ["Ti", "8c", 0.0237, 0.3314, 0.8461], ["O", "4b", 0, 0.5208, 0.25], ["O", "8c", 0.0004, 0.1644, 0.9196], ["O", "8c", 0.2244, 0.2557, 0.7532], ["O", "8c", 0.2473, 0.0822, 0.0806], ["O", "8c", 0.2489, 0.0844, 0.4191]], "relaxed_in": "r²SCAN", "starting_structure": "a calculated one from the Materials Project"}, "values": {"host_band_gap_eV": 3.6, "stable_charges": null, "transition_levels": [{"charges": "+4/+2", "above_valence_band_eV": 2.47, "below_conduction_band_eV": 1.13}, {"charges": "+2/+1", "above_valence_band_eV": 2.57, "below_conduction_band_eV": 1.03}, {"charges": "+1/-2", "above_valence_band_eV": null, "below_conduction_band_eV": null}]}, "ground_state": {"method": "r²SCAN", "program": "our DFT code", "energy_above_hull_meV_per_atom": 6, "magnetic_order": "none"}, "notes_on_the_results": {"notes": ["Charges from +4 to −2 were calculated, in a supercell of 90 atoms whose images lie 9.9 Å apart. There, at one mean-value k-point, away from Γ, VASP relaxed 24 defect structures with PBEsol, and then, with r²SCAN, the best at each charge that the defect held. A relaxation stops, often at its first step in the second functional, once it is predicted to gain under 4 meV more in the first or 8 meV in the second, and that gain is counted. One that runs out of steps may have up to 50 meV left. The size correction (after Kumagai and Oba) uses a static permittivity taken as 29 to over 200 by axis. In our DFT code's perturbation theory with r²SCAN a polar vibration is too near zero in frequency to fix the permittivity, and that vibration is taken as real and very soft. Of three sites it is on the one that is lowest at a charge of −2, by 0.00 and 0.31 eV in PBEsol. Its other charges were started only there, and on another site its levels may differ. Of the five sites that O has, only three were calculated.", "VASP then ran HSE06 on seven of the defect's structures and on the perfect cell, with the atoms held. Those are the states that were stable in r²SCAN or might become so, and the hybrid hasn't tested any other charge. The valence-band top is the perfect cell's highest level, moved by r²SCAN's step from its k-point to the true top, and the gap of 3.6 eV is HSE06's by our DFT code.", "The study in r²SCAN has these doubts. The closed shell at a charge of 0 came out unstable beside a stable open one, from whose structure it wasn't started. So a lower form or spin of it may have been missed, and its energy and levels aren't settled. That charge may be the lowest in mid-gap, so the energy there isn't settled. The hybrid ran only on its structures, so a level beside a charge of 0 isn't settled here either.", "As the Fermi level rises through the gap, the defect's charge seems to go from +4 to +2, then +1, then −2. (+4/+2) lies 2.47 eV above the valence-band top and 1.13 eV below the conduction-band bottom. It takes more than one electron at once (negative U), and there the charge +3 lies 0.44 eV higher. (+2/+1) lies 2.57 eV above the valence-band top and 1.03 eV below the conduction-band bottom. (+1/−2) isn't settled, and came out 2.69 eV above the valence-band top and 0.91 eV below the conduction-band bottom. It takes more than one electron at once (negative U), and there the charge 0 lies 0.14 eV higher and −1 lies 0.30 eV higher.", "Counting from the valence-band top, the study from r²SCAN's energies, in the same gap, has (+4/+2) at 2.33 eV; (+2/+1) at 2.44 eV; (+1/−2) at 2.57 eV. Not all of that study's levels are settled.", "At a charge of −2, it has 2 Ti at 1.88 Å and 2 Ba at 2.89 to 2.91 Å, where O had 2 Ti at 1.95 to 1.99 Å and 2 Ba at 2.81 to 2.88 Å. At a charge of +1, with one unpaired electron and 61% of the atoms' spin on one C and one O, it has 1 O at 1.36 Å, 2 Ti at 2.06 to 2.11 Å and 1 Ba at 2.89 Å, where O had 2 Ti at 1.95 to 1.99 Å and 2 Ba at 2.81 to 2.88 Å (of which 1 Ba is now 3.02 Å away), and lies 0.3 Å off the site, and one O atom has moved 1.2 Å towards the defect's site. At a charge of +2, it has 1 O at 1.28 Å, 1 Ti at 2.10 Å and 2 Ba at 2.98 to 3.01 Å, where O had 2 Ti at 1.95 to 1.99 Å and 2 Ba at 2.81 to 2.88 Å (of which 1 Ti is now 2.21 Å away), and one O atom has moved 1.5 Å towards the defect's site. At a charge of +4, it has 2 O at 1.31 Å, where O had 2 Ti at 1.95 to 1.99 Å and 2 Ba at 2.81 to 2.88 Å (of which 2 Ba are now 3.66 Å away and 2 Ti are now 2.22 to 2.63 Å away), and lies 0.9 Å off the site, and one O atom has moved 1.1 Å towards the defect's site.", "At a charge of +3, HSE06 leaves a force of 0.8 eV/Å, net of any in the perfect cell, on an atom of a localised state that misses being stable by 0.44 eV, so that state might gain up to some tenths of an eV by relaxing.", "No charge more positive than +4 was calculated, though it may reach one, so a level may be missing. Only the nearest neighbours are listed, so longer bonds may be left out."], "on_the_method": {"known_error": "Only two deep acceptors' levels were checked, which were 0.06 and 0.13 eV deeper than measured."}}, "run_times": {"this_property": ["Our DFT code, r²SCAN single point (30 atoms, 24 k-points): 22 s on 4 vCPUs (AMD EPYC).", "Our DFT code, HSE06 single point (30 atoms, 32 k-points): 3.1 min on 16 vCPUs (AMD EPYC).", "Our DFT code, r²SCAN single point with band energies (30 atoms, 75 k-points, bands at 4 k-points): 14 s on 16 vCPUs (AMD EPYC).", "Our DFT code, r²SCAN DFPT Γ-point phonons, permittivity and Born charges with their ground state (30 atoms, 48 k-points, further k-points of its own for the field's response): 2.5 min on 16 vCPUs (AMD EPYC).", "Our DFT code, r²SCAN DFPT Γ-point phonons with their ground state (30 atoms, 192 k-points): 8.7 min on 16 vCPUs (AMD EPYC).", "pydefect, finite-size charge corrections, 33 runs: 2 to 5 s each on 4 vCPUs, summing to 1.8 min.", "Its runs, timed or not, include those on the perfect crystal, and the semilocal search for the defect's structures."]}}